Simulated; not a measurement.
{"material": "PdH on ZnO(10-10)", "family": "contacts to zinc oxide and gallium oxide", "design": {"semiconductor": "ZnO", "face": "(10-10)", "contact": "PdH"}, "name": "PdH on ZnO(10-10)", "semiconductor": "ZnO", "semiconductor_face": "(10-10)", "contact": "PdH", "contact_structure": "relaxed from COD 1539199", "contact_space_group": "Fm-3m", "spin": "none, so any magnetic order is left out", "terminating_element": null, "segregated_element": null, "method": "Periodic cells of alternating semiconductor and contact, each with two interfaces and its own orientation of the contact, which takes the strain. The learned potential PET-MAD chose each cell's endings and arrangement. Our DFT code then relaxed all but the semiconductor's middle in r²SCAN (PAW, 480 eV). A barrier joins r²SCAN's Fermi level to the bulk's HSE06 band edges through the electrostatic potential in that middle, with spin–orbit coupling in the valence edge. It and the interface energy are means of the cell's two interfaces. The interface energy is against the bulk semiconductor and the strained contact, whose strain energy is the learned potential's, at the chemical potentials given, which are in the middle of any range that is left free, and against the pure element for any added atoms. That with no reservoir has each cell at the potentials that favour it least, of those that the two crystals allow. A relaxation has settled once its forces are under 0.12 eV/Å and the next step promises under 0.03 eV, or once they are under 0.35 eV/Å and two steps have gained under 0.03 eV.", "check_against_measurements": {"summary": "This method failed its comparison with measurements on such contacts. Against published electron barriers of 28 contacts on ZnO and β-Ga₂O₃, it was 0.57 eV off (root mean square), and 0.28 eV too low on average. The difference between two contacts was 0.75 eV off, which is worse than the 0.25 eV of predicting none, as it makes barriers vary with the metal far more than measured ones do. Compounds and interface energies are unchecked. That comparison came before the search was made to favour stoichiometric faces, and a rerun of most of its cases was still worse than predicting none. The calculated gaps of ZnO and β-Ga₂O₃ are only 2.50 and 4.19 eV, against a measured 3.35 (as quoted in Allen's thesis, University of Canterbury, 2008) and 4.88 (as quoted by Mock et al., Physical Review B 96, 245205, 2017), so hole barriers are probably too low. So these values are this method's, and aren't known to be a real contact's.", "properties": {}}, "notes": ["every interface is clean and at 0 K; the search lets the outer 3 to 4 Å of each crystal mix, which for a reactive metal can take up most or all of the contact, as that may be only 11 Å thick", "the search is short and can miss the lowest arrangement, and the barriers have no image lowering or band bending", "the k-mesh is shifted to leave out the zone's centre, so states at a band's very edge aren't sampled; a negative barrier means that the Fermi level lies in the band, and its size is rough", "VASP supplied the band edges' small steps from the k-mesh to the true extrema, and the spin–orbit shift", "in choosing the cells, any more or less O than a stoichiometric face has was priced at whichever end of the semiconductor's range of chemical potentials favours it least"], "caution": "Some of these results are doubtful; see the notes after them.", "electron_barrier_eV": 0.15, "hole_barrier_eV": 2.35, "hse06_band_gap_eV": 2.5, "interface_energy_J_per_m2": 0.69, "interface_energy_with_no_reservoir_J_per_m2": 0.72, "values_are": "means over the cells", "cells_without_a_result": 0, "barrier_standard_error_eV": 0.16, "barrier_standard_error_is": "from the 0.27 eV by which such a contact's cells usually scatter", "chemical_potentials_against_the_elements_eV": {"Zn": -1.64, "O": -1.64, "Pd": -0.07, "H": -0.07}, "cells": [{"contact_face": "(311)", "contact_strains_percent": [-0.1, -2.8], "area_angstrom2": 67.7, "formula": "H51O64Pd45Zn64", "electron_barrier_eV": 0.08, "hole_barrier_eV": 2.42, "interface_energy_J_per_m2": 0.7, "k_mesh": [4, 4, 1], "largest_force_eV_per_angstrom": 0.048, "relaxation_settled": true, "thickest_mixed_layer_angstrom": 0.0, "contact_atoms": 96, "contact_atoms_over_3.6_angstrom_from_the_semiconductors": 60, "structure_from_the_learned_potential": {"lattice_angstrom": [[-6.478, 0.0, 0.0], [-3.239, -10.451, 0.0], [1.716, 1.055, 35.095]], "species": ["Pd", "Pd", "Pd", "Pd", "Pd", "H", "H", "H", "H", "H", "Pd", "Pd", "Pd", "Pd", "Pd", "H", "H", "H", "H", "Pd", "Pd", "Pd", "Pd", "Pd", "H", "H", "H", "H", "H", "H", "H", "Zn", "Zn", "O", "Zn", "Zn", "O", "O", "O", "O", "O", "O", "O", "Zn", "Zn", "Zn", "Zn", "Zn", "Zn", "Zn", "O", "O", "Zn", "O", "O", "O", "O", "O", "O", "Zn", "Zn", "Zn", "Zn", "Zn", "O", "Zn", "O", "Zn", "O", "Zn", "O", "Zn", "O", "Zn", "O", "Zn", "O", "Zn", "O", "Zn", "O", "Zn", "O", "Zn", "O", "Zn", "O", "Zn", "O", "Zn", "O", "Zn", "O", "Zn", "O", "Zn", "O", "Zn", "O", "Zn", "O", "Zn", "O", "Zn", "O", "Zn", "O", "Zn", "O", "Zn", "O", "Zn", "O", "Zn", "O", "Zn", "O", "Zn", "O", "Zn", "O", "Zn", "O", "Zn", "O", "Zn", "O", "Zn", "Zn", "Zn", "Zn", "O", "O", "O", "O", "O", "O", "O", "Zn", "O", "Zn", "Zn", "Zn", "Zn", "Zn", "Zn", "Zn", "O", "O", "O", "O", "O", "O", "O", "O", "Zn", "Zn", "Zn", "Zn", "H", "H", "H", "H", "Pd", "H", "Pd", "Pd", "Pd", "Pd", "H", "H", "H", "H", "H", "Pd", "Pd", "Pd", "Pd", "Pd", "H", "H", "H", "H", "H", "Pd", "Pd", "Pd", "Pd", "Pd", "H", "H", "H", "H", "H", "Pd", "Pd", "Pd", "Pd", "Pd", "H", "H", "H", "H", "H", "Pd", "Pd", "Pd", "Pd", "Pd", "H", "H", "H", "H", "H", "Pd", "Pd", "Pd", "Pd", "Pd", "H", "H", "H", "H", "H"], "cartesian_positions_angstrom": [[-7.926, -4.836, -15.187], [-4.037, -9.101, -15.035], [-6.0, -7.017, -15.041], [-5.358, -0.728, -14.966], [-3.392, -2.763, -15.003], [-3.606, -4.594, -14.745], [-0.899, -0.505, -14.594], [-7.827, -7.146, -14.633], [-5.036, -2.331, -14.038], [-5.941, -8.78, -13.754], [-3.348, -6.653, -13.799], [-5.266, -4.531, -13.784], [-7.323, -2.494, -13.636], [-2.67, -0.306, -13.598], [-7.85, -8.633, -13.536], [-5.574, -6.486, -12.964], [-3.14, -8.328, -13.127], [-3.031, -2.313, -12.632], [-7.541, -4.064, -12.628], [-7.258, -5.93, -12.648], [-3.323, -10.224, -12.43], [-2.845, -4.097, -12.405], [-4.771, -2.033, -12.395], [-5.322, -8.109, -12.338], [-6.52, -1.609, -12.331], [-2.572, -5.874, -12.323], [-8.109, -9.812, -12.16], [-5.13, -10.007, -12.071], [-4.589, -4.305, -12.065], [-1.618, -2.251, -11.041], [-8.148, -7.58, -11.035], [-4.822, -5.238, -10.445], [-1.624, -5.176, -10.316], [-4.866, -7.184, -10.303], [-4.923, 0.03, -10.294], [-4.865, -10.374, -10.279], [-4.815, -1.909, -10.159], [-1.601, -1.955, -10.112], [-8.133, -7.247, -10.117], [-6.438, -4.62, -9.426], [-6.509, -9.824, -9.38], [-3.246, -4.64, -9.339], [-3.276, -9.806, -9.285], [-6.396, -7.853, -9.313], [-6.365, -2.652, -9.305], [-3.296, -2.672, -9.28], [-3.372, -7.843, -9.276], [-6.464, -5.227, -7.505], [-3.254, -0.016, -7.481], [-3.241, -5.239, -7.447], [-6.478, -7.21, -7.476], [-6.473, -2.004, -7.458], [-6.487, -0.026, -7.424], [-3.228, -1.994, -7.447], [-3.253, -7.214, -7.44], [-1.602, -4.61, -6.562], [-4.864, -4.597, -6.551], [-4.882, -9.827, -6.544], [-8.097, -9.826, -6.543], [-8.097, -7.844, -6.532], [-1.611, -2.629, -6.521], [-4.852, -2.616, -6.511], [-4.874, -7.848, -6.507], [-1.617, -5.221, -4.668], [-8.096, -7.202, -4.676], [-4.86, -5.216, -4.663], [-4.86, -7.196, -4.666], [-8.095, -10.442, -4.658], [-4.858, -1.971, -4.665], [-4.861, -10.449, -4.659], [-1.618, -1.978, -4.671], [-3.239, -7.831, -3.74], [-3.239, -9.811, -3.74], [-6.478, -7.831, -3.74], [-6.478, -9.811, -3.74], [-6.478, -2.605, -3.74], [-6.478, -4.585, -3.74], [-3.239, -2.605, -3.74], [-3.239, -4.585, -3.74], [-6.478, -5.218, -1.87], [-6.478, -7.198, -1.87], [-3.239, -5.218, -1.87], [-3.239, -7.198, -1.87], [-6.478, -10.444, -1.87], [-3.239, -1.973, -1.87], [-3.239, -10.444, -1.87], [-6.478, -1.973, -1.87], [-8.097, -7.831, -0.935], [-8.097, -9.811, -0.935], [-4.858, -7.831, -0.935], [-4.858, -9.811, -0.935], [-4.858, -2.605, -0.935], [-4.858, -4.585, -0.935], [-1.619, -2.605, -0.935], [-1.619, -4.585, -0.935], [-4.858, -5.218, 0.935], [-4.858, -7.198, 0.935], [-1.619, -5.218, 0.935], [-8.097, -7.198, 0.935], [-4.858, -10.444, 0.935], [-1.619, -1.973, 0.935], [-8.097, -10.444, 0.935], [-4.858, -1.973, 0.935], [-6.478, -7.831, 1.87], [-6.478, -9.811, 1.87], [-3.239, -7.831, 1.87], [-3.239, -9.811, 1.87], [-3.239, -2.605, 1.87], [-3.239, -4.585, 1.87], [-6.478, -2.605, 1.87], [-6.478, -4.585, 1.87], [-3.239, -5.218, 3.74], [-3.239, -7.198, 3.74], [-6.478, -5.218, 3.74], [-6.478, -7.198, 3.74], [-3.239, -10.444, 3.74], [-6.478, -1.973, 3.74], [-6.478, -10.444, 3.74], [-3.239, -1.973, 3.74], [-4.858, -7.821, 4.668], [-4.86, -9.801, 4.652], [-8.097, -7.827, 4.677], [-8.096, -9.808, 4.661], [-1.622, -2.611, 4.656], [-1.62, -4.59, 4.673], [-4.855, -2.604, 4.665], [-4.857, -4.584, 4.672], [-1.632, 0.002, 6.491], [-4.859, -0.008, 6.508], [-8.094, -5.24, 6.524], [-4.845, -5.22, 6.525], [-1.63, -1.978, 6.536], [-4.857, -7.2, 6.553], [-4.841, -1.991, 6.555], [-8.097, -7.218, 6.572], [-3.246, -9.804, 7.401], [-6.484, -9.818, 7.438], [-6.476, -4.607, 7.454], [-6.486, -2.633, 7.425], [-3.224, -4.606, 7.476], [-6.463, -7.837, 7.491], [-3.252, -7.83, 7.495], [-3.222, -2.627, 7.491], [-0.105, -0.012, 9.22], [-3.178, -0.022, 9.269], [-6.405, -5.255, 9.298], [-3.272, -5.27, 9.322], [-6.502, -1.968, 9.288], [-6.447, -7.214, 9.385], [-3.214, -1.985, 9.392], [-3.282, -7.237, 9.412], [-8.134, -9.826, 10.073], [-1.592, -4.486, 10.158], [-4.844, -4.575, 10.172], [-4.864, -9.773, 10.168], [-4.89, -2.626, 10.179], [-8.099, -7.768, 10.303], [-1.592, -2.437, 10.441], [-4.884, -7.855, 10.497], [-8.162, -10.161, 10.988], [-1.574, -4.799, 11.087], [-7.114, -6.757, 12.168], [-4.486, -2.555, 12.119], [-1.751, -0.306, 12.166], [-6.404, -0.513, 12.187], [-4.336, -4.42, 12.338], [-6.294, -2.31, 12.428], [-2.399, -6.534, 12.468], [-6.916, -8.535, 12.484], [-4.179, -6.246, 12.59], [-3.442, 0.122, 12.569], [-9.046, -8.404, 12.789], [-6.588, -4.126, 12.907], [-1.709, -1.929, 12.933], [-4.391, -8.071, 13.422], [-3.703, -1.743, 13.538], [-1.782, -3.923, 13.549], [-8.944, -10.087, 13.58], [-6.315, -5.962, 13.62], [-3.76, -4.052, 13.877], [-5.926, -7.68, 14.384], [-7.93, -5.501, 14.412], [-4.299, -9.701, 14.429], [-5.37, -1.665, 14.552], [-1.135, -1.399, 14.831], [-3.669, -5.588, 14.954], [-6.203, -9.73, 14.91], [-5.596, -3.468, 14.945], [-8.233, -7.724, 15.048], [-1.202, -2.966, 15.81], [-3.405, -7.443, 15.812], [-2.94, -1.172, 15.176], [-5.382, -5.383, 15.781], [-8.238, -9.56, 15.472], [-7.571, -5.178, 16.22], [-3.682, -9.36, 16.197], [-2.998, -3.054, 16.206], [-5.609, -7.249, 16.177], [-4.923, -0.91, 16.115], [-0.513, -0.685, 17.204], [-2.906, -4.904, 16.553], [-5.507, -9.323, 16.607], [-5.2, -3.03, 16.699], [-7.418, -7.068, 16.566], [-6.872, -2.557, 17.401], [-3.05, -6.829, 17.531], [-2.349, -0.525, 17.499], [-4.967, -4.71, 17.454], [-7.522, -8.93, 17.548], [-3.051, -8.549, 18.476], [-2.645, -2.446, 17.945], [-4.736, -6.665, 18.402], [-4.171, -0.342, 18.145], [-6.827, -4.576, 18.35], [-6.185, -0.131, 18.831], [-2.305, -4.288, 18.765], [-4.928, -8.512, 18.833], [-4.242, -2.173, 18.73], [-6.84, -6.399, 18.795], [-2.294, -6.131, 19.59], [-1.823, 0.334, 19.955], [-4.376, -3.825, 19.731], [-6.794, -8.45, 19.139], [-6.338, -1.946, 19.667]]}, "structure_relaxed_in_r2scan": {"lattice_angstrom": [[-6.478, 0.0, 0.0], [-3.239, -10.451, 0.0], [1.696, 1.085, 35.083]], "species": ["Pd", "Pd", "Pd", "Pd", "Pd", "H", "H", "H", "H", "H", "Pd", "Pd", "Pd", "Pd", "Pd", "H", "H", "H", "H", "Pd", "Pd", "Pd", "Pd", "Pd", "H", "H", "H", "H", "H", "H", "H", "Zn", "Zn", "O", "Zn", "Zn", "O", "O", "O", "O", "O", "O", "O", "Zn", "Zn", "Zn", "Zn", "Zn", "Zn", "Zn", "O", "O", "Zn", "O", "O", "O", "O", "O", "O", "Zn", "Zn", "Zn", "Zn", "Zn", "O", "Zn", "O", "Zn", "O", "Zn", "O", "Zn", "O", "Zn", "O", "Zn", "O", "Zn", "O", "Zn", "O", "Zn", "O", "Zn", "O", "Zn", "O", "Zn", "O", "Zn", "O", "Zn", "O", "Zn", "O", "Zn", "O", "Zn", "O", "Zn", "O", "Zn", "O", "Zn", "O", "Zn", "O", "Zn", "O", "Zn", "O", "Zn", "O", "Zn", "O", "Zn", "O", "Zn", "O", "Zn", "O", "Zn", "O", "Zn", "O", "Zn", "O", "Zn", "Zn", "Zn", "Zn", "O", "O", "O", "O", "O", "O", "O", "Zn", "O", "Zn", "Zn", "Zn", "Zn", "Zn", "Zn", "Zn", "O", "O", "O", "O", "O", "O", "O", "O", "Zn", "Zn", "Zn", "Zn", "H", "H", "H", "H", "Pd", "H", "Pd", "Pd", "Pd", "Pd", "H", "H", "H", "H", "H", "Pd", "Pd", "Pd", "Pd", "Pd", "H", "H", "H", "H", "H", "Pd", "Pd", "Pd", "Pd", "Pd", "H", "H", "H", "H", "H", "Pd", "Pd", "Pd", "Pd", "Pd", "H", "H", "H", "H", "H", "Pd", "Pd", "Pd", "Pd", "Pd", "H", "H", "H", "H", "H", "Pd", "Pd", "Pd", "Pd", "Pd", "H", "H", "H", "H", "H"], "cartesian_positions_angstrom": [[-7.942, -4.845, -15.176], [-4.081, -9.129, -15.008], [-6.006, -7.026, -14.996], [-5.33, -0.713, -14.954], [-3.388, -2.757, -14.999], [-3.509, -4.559, -14.808], [-0.722, -0.659, -14.69], [-7.842, -7.144, -14.591], [-4.992, -2.364, -14.026], [-5.879, -8.847, -13.762], [-3.335, -6.657, -13.77], [-5.238, -4.55, -13.762], [-7.316, -2.486, -13.642], [-2.707, -0.326, -13.535], [-7.86, -8.654, -13.493], [-5.58, -6.46, -13.145], [-3.148, -8.392, -13.191], [-3.014, -2.25, -12.676], [-7.543, -4.051, -12.671], [-7.268, -5.91, -12.643], [-3.344, -10.266, -12.452], [-2.847, -4.073, -12.393], [-4.782, -2.06, -12.384], [-5.324, -8.137, -12.347], [-6.554, -1.619, -12.303], [-2.546, -5.836, -12.276], [-8.167, -9.749, -12.126], [-5.157, -9.984, -12.064], [-4.63, -4.11, -12.067], [-1.627, -2.228, -11.039], [-8.121, -7.523, -11.034], [-4.825, -5.207, -10.488], [-1.628, -5.155, -10.319], [-4.867, -7.15, -10.312], [-4.939, 0.051, -10.314], [-4.863, -10.339, -10.313], [-4.825, -1.881, -10.13], [-1.614, -1.932, -10.11], [-8.13, -7.228, -10.101], [-6.441, -4.6, -9.427], [-6.512, -9.811, -9.387], [-3.25, -4.627, -9.336], [-3.287, -9.79, -9.276], [-6.388, -7.839, -9.329], [-6.382, -2.634, -9.305], [-3.299, -2.662, -9.282], [-3.376, -7.828, -9.291], [-6.461, -5.221, -7.522], [-3.255, -0.007, -7.502], [-3.244, -5.235, -7.458], [-6.477, -7.202, -7.474], [-6.479, -1.994, -7.446], [-6.49, -0.017, -7.432], [-3.228, -1.984, -7.438], [-3.254, -7.207, -7.438], [-1.602, -4.608, -6.562], [-4.866, -4.59, -6.548], [-4.887, -9.822, -6.541], [-8.096, -9.821, -6.543], [-8.096, -7.841, -6.542], [-1.616, -2.628, -6.52], [-4.854, -2.61, -6.516], [-4.874, -7.844, -6.513], [-1.616, -5.222, -4.676], [-8.096, -7.202, -4.675], [-4.861, -5.216, -4.671], [-4.86, -7.195, -4.662], [-8.094, -10.44, -4.667], [-4.858, -1.969, -4.661], [-4.862, -10.448, -4.667], [-1.618, -1.976, -4.664], [-3.239, -7.831, -3.74], [-3.239, -9.811, -3.74], [-6.478, -7.831, -3.74], [-6.478, -9.811, -3.74], [-6.478, -2.605, -3.74], [-6.478, -4.585, -3.74], [-3.239, -2.605, -3.74], [-3.239, -4.585, -3.74], [-6.478, -5.218, -1.87], [-6.478, -7.198, -1.87], [-3.239, -5.218, -1.87], [-3.239, -7.198, -1.87], [-6.478, -10.444, -1.87], [-3.239, -1.973, -1.87], [-3.239, -10.444, -1.87], [-6.478, -1.973, -1.87], [-8.097, -7.831, -0.935], [-8.097, -9.811, -0.935], [-4.858, -7.831, -0.935], [-4.858, -9.811, -0.935], [-4.858, -2.605, -0.935], [-4.858, -4.585, -0.935], [-1.619, -2.605, -0.935], [-1.619, -4.585, -0.935], [-4.858, -5.218, 0.935], [-4.858, -7.198, 0.935], [-1.619, -5.218, 0.935], [-8.097, -7.198, 0.935], [-4.858, -10.444, 0.935], [-1.619, -1.973, 0.935], [-8.097, -10.444, 0.935], [-4.858, -1.973, 0.935], [-6.478, -7.831, 1.87], [-6.478, -9.811, 1.87], [-3.239, -7.831, 1.87], [-3.239, -9.811, 1.87], [-3.239, -2.605, 1.87], [-3.239, -4.585, 1.87], [-6.478, -2.605, 1.87], [-6.478, -4.585, 1.87], [-3.239, -5.218, 3.74], [-3.239, -7.198, 3.74], [-6.478, -5.218, 3.74], [-6.478, -7.198, 3.74], [-3.239, -10.444, 3.74], [-6.478, -1.973, 3.74], [-6.478, -10.444, 3.74], [-3.239, -1.973, 3.74], [-4.858, -7.823, 4.677], [-4.86, -9.802, 4.65], [-8.097, -7.828, 4.686], [-8.096, -9.809, 4.657], [-1.623, -2.611, 4.664], [-1.619, -4.59, 4.67], [-4.854, -2.606, 4.673], [-4.857, -4.585, 4.67], [-1.634, 0.003, 6.5], [-4.858, -0.009, 6.511], [-8.092, -5.241, 6.528], [-4.848, -5.219, 6.534], [-1.632, -1.977, 6.534], [-4.865, -7.199, 6.553], [-4.839, -1.991, 6.554], [-8.102, -7.218, 6.574], [-3.244, -9.799, 7.394], [-6.486, -9.813, 7.436], [-6.479, -4.608, 7.458], [-6.487, -2.636, 7.432], [-3.221, -4.603, 7.468], [-6.469, -7.832, 7.512], [-3.26, -7.827, 7.51], [-3.22, -2.625, 7.509], [-0.101, -0.0, 9.224], [-3.185, -0.012, 9.281], [-6.412, -5.246, 9.325], [-3.268, -5.265, 9.326], [-6.492, -1.955, 9.276], [-6.47, -7.207, 9.396], [-3.209, -1.978, 9.398], [-3.304, -7.234, 9.412], [-8.136, -9.801, 10.081], [-1.598, -4.458, 10.16], [-4.837, -4.554, 10.157], [-4.865, -9.772, 10.161], [-4.891, -2.611, 10.2], [-8.129, -7.741, 10.334], [-1.57, -2.408, 10.457], [-4.91, -7.866, 10.525], [-8.161, -10.109, 11.006], [-1.619, -4.775, 11.091], [-7.094, -6.762, 12.17], [-4.478, -2.562, 12.118], [-1.73, -0.321, 12.198], [-6.387, -0.558, 12.143], [-4.332, -4.423, 12.355], [-6.26, -2.307, 12.444], [-2.369, -6.508, 12.499], [-6.91, -8.515, 12.482], [-4.162, -6.269, 12.577], [-3.411, 0.14, 12.716], [-9.043, -8.402, 12.821], [-6.572, -4.142, 12.949], [-1.632, -1.945, 12.952], [-4.389, -8.027, 13.394], [-3.717, -1.737, 13.555], [-1.781, -3.896, 13.536], [-8.949, -10.077, 13.572], [-6.331, -5.93, 13.631], [-3.849, -4.074, 13.912], [-5.896, -7.574, 14.406], [-8.012, -5.486, 14.368], [-4.344, -9.674, 14.222], [-5.337, -1.656, 14.542], [-1.108, -1.425, 14.864], [-3.606, -5.588, 14.96], [-6.159, -9.738, 14.852], [-5.555, -3.484, 14.95], [-8.204, -7.729, 15.047], [-1.186, -2.994, 15.818], [-3.535, -7.415, 15.844], [-2.945, -1.179, 15.191], [-5.668, -5.36, 15.893], [-8.298, -9.534, 15.472], [-7.536, -5.164, 16.215], [-3.663, -9.369, 16.186], [-2.992, -3.058, 16.223], [-5.577, -7.261, 16.178], [-4.904, -0.911, 16.124], [-0.473, -0.672, 17.049], [-2.931, -4.966, 16.621], [-5.5, -9.305, 16.534], [-5.169, -3.036, 16.641], [-7.472, -7.113, 16.604], [-6.85, -2.551, 17.394], [-3.024, -6.822, 17.514], [-2.348, -0.525, 17.472], [-4.961, -4.727, 17.484], [-7.524, -8.93, 17.54], [-3.02, -8.512, 18.44], [-2.678, -2.425, 17.948], [-4.742, -6.557, 18.398], [-4.149, -0.395, 18.009], [-6.901, -4.606, 18.402], [-6.194, -0.123, 18.814], [-2.316, -4.261, 18.762], [-4.918, -8.5, 18.814], [-4.25, -2.156, 18.756], [-6.857, -6.409, 18.831], [-2.188, -6.217, 19.689], [-1.801, 0.385, 19.913], [-4.346, -3.833, 19.719], [-6.749, -8.467, 19.122], [-6.286, -1.939, 19.599]]}}, {"contact_face": "(100)", "contact_strains_percent": [6.8, -5.8], "area_angstrom2": 33.8, "formula": "H27O32Pd28Zn32", "electron_barrier_eV": 0.29, "hole_barrier_eV": 2.21, "interface_energy_J_per_m2": 0.73, "k_mesh": [6, 6, 1], "largest_force_eV_per_angstrom": 0.049, "relaxation_settled": true, "thickest_mixed_layer_angstrom": 0.0, "contact_atoms": 55, "contact_atoms_over_3.6_angstrom_from_the_semiconductors": 37, "structure_from_the_learned_potential": {"lattice_angstrom": [[3.239, 5.226, 0.0], [-3.239, 5.226, 0.0], [-1.682, 0.024, 37.559]], "species": ["H", "Pd", "Pd", "Pd", "Pd", "H", "H", "Pd", "H", "Pd", "Pd", "H", "H", "Pd", "H", "Zn", "Zn", "O", "O", "O", "O", "Zn", "Zn", "Zn", "Zn", "O", "O", "O", "O", "Zn", "Zn", "Zn", "O", "Zn", "O", "Zn", "O", "Zn", "O", "Zn", "O", "Zn", "O", "Zn", "O", "Zn", "O", "Zn", "O", "Zn", "O", "Zn", "O", "Zn", "O", "Zn", "O", "Zn", "O", "Zn", "O", "Zn", "O", "Zn", "Zn", "O", "O", "O", "O", "Zn", "Zn", "Zn", "Zn", "O", "O", "O", "O", "Zn", "Zn", "H", "H", "Pd", "Pd", "H", "Pd", "Pd", "H", "H", "H", "Pd", "Pd", "Pd", "Pd", "H", "H", "Pd", "Pd", "Pd", "Pd", "H", "H", "H", "H", "Pd", "Pd", "Pd", "Pd", "H", "H", "H", "H", "Pd", "Pd", "Pd", "Pd", "H", "H", "H", "H"], "cartesian_positions_angstrom": [[-0.872, 4.086, -14.825], [-1.03, 6.283, -14.732], [1.39, 4.859, -14.649], [-0.235, 2.334, -14.606], [0.588, 8.871, -14.635], [1.593, 2.662, -14.111], [0.893, 9.034, -12.738], [-0.582, 4.521, -12.644], [1.355, 5.134, -12.675], [0.983, 6.912, -12.667], [0.043, 0.215, -12.552], [-0.39, 1.965, -12.574], [-0.808, 6.297, -12.326], [1.598, 2.709, -12.416], [-1.609, 2.92, -10.931], [1.612, 5.229, -10.4], [-1.642, 5.314, -10.365], [1.62, 3.265, -10.24], [-1.614, 3.275, -10.017], [-0.002, 5.838, -9.389], [-0.013, 0.62, -9.366], [-0.096, 7.801, -9.272], [0.102, 2.582, -9.261], [0.003, 5.219, -7.49], [-0.008, 10.436, -7.476], [-0.009, 8.459, -7.439], [0.01, 3.242, -7.432], [-1.62, 5.846, -6.559], [1.616, 5.854, -6.556], [1.62, 7.834, -6.524], [-1.619, 7.826, -6.494], [1.618, 5.24, -4.669], [1.62, 3.259, -4.656], [-1.619, 5.231, -4.669], [-1.62, 3.251, -4.67], [0.0, 2.62, -3.74], [0.0, 0.64, -3.74], [0.0, 7.846, -3.74], [0.0, 5.866, -3.74], [0.0, 0.008, -1.87], [0.0, 8.479, -1.87], [0.0, 5.233, -1.87], [0.0, 3.253, -1.87], [1.619, 2.62, -0.935], [-1.619, 5.866, -0.935], [-1.619, 2.62, -0.935], [1.619, 5.866, -0.935], [-1.619, 5.233, 0.935], [-1.619, 3.253, 0.935], [1.619, 5.233, 0.935], [1.619, 3.253, 0.935], [0.0, 7.846, 1.87], [0.0, 5.866, 1.87], [0.0, 2.62, 1.87], [0.0, 0.64, 1.87], [0.0, 5.233, 3.74], [0.0, 3.253, 3.74], [0.0, 0.008, 3.74], [0.0, 8.479, 3.74], [-1.62, 2.628, 4.671], [1.62, 5.873, 4.655], [1.62, 2.62, 4.67], [-1.62, 5.866, 4.668], [1.62, 5.218, 6.495], [-1.62, 5.225, 6.524], [-1.62, 3.246, 6.556], [1.619, 3.238, 6.559], [-0.009, 0.629, 7.439], [0.009, 5.861, 7.43], [-0.006, 2.606, 7.48], [0.004, 7.839, 7.49], [0.102, 5.201, 9.258], [3.144, 5.199, 9.274], [-0.011, 3.241, 9.371], [-0.001, 8.461, 9.386], [-1.611, 5.9, 10.017], [1.619, 5.889, 10.235], [1.601, 2.713, 10.369], [1.609, 7.854, 10.403], [-1.602, 5.548, 10.933], [-0.849, 8.904, 12.301], [1.585, 5.346, 12.409], [0.031, 2.839, 12.555], [-0.392, 4.61, 12.676], [-2.279, 4.303, 12.639], [-0.6, 7.149, 12.656], [1.337, 7.746, 12.653], [0.863, 1.198, 12.752], [1.518, 5.287, 14.111], [-0.246, 4.967, 14.589], [0.56, 1.037, 14.638], [1.384, 7.531, 14.686], [2.187, 3.704, 14.755], [-0.892, 6.667, 14.894], [0.787, 9.254, 14.93], [0.162, 2.985, 16.724], [1.806, 5.632, 16.77], [-0.636, 6.921, 16.69], [-2.217, 4.35, 16.704], [1.9, 3.486, 16.573], [0.293, 0.892, 16.463], [1.196, 7.342, 16.544], [-0.416, 4.717, 16.926], [-0.223, 4.993, 18.757], [1.39, 7.605, 18.762], [2.193, 3.64, 18.756], [0.577, 1.034, 18.809], [1.579, 5.395, 18.934], [-0.08, 2.758, 18.936], [0.703, 9.304, 18.958], [-0.915, 6.742, 18.999], [-0.657, 6.912, 20.862], [-2.288, 4.308, 20.862], [1.746, 5.599, 20.827], [0.154, 3.021, 20.807], [1.085, 7.252, 21.204], [-0.452, 4.764, 21.146], [0.264, 0.886, 21.076], [1.909, 3.387, 21.17]]}, "structure_relaxed_in_r2scan": {"lattice_angstrom": [[3.239, 5.226, 0.0], [-3.239, 5.226, 0.0], [-1.668, 0.009, 37.507]], "species": ["H", "Pd", "Pd", "Pd", "Pd", "H", "H", "Pd", "H", "Pd", "Pd", "H", "H", "Pd", "H", "Zn", "Zn", "O", "O", "O", "O", "Zn", "Zn", "Zn", "Zn", "O", "O", "O", "O", "Zn", "Zn", "Zn", "O", "Zn", "O", "Zn", "O", "Zn", "O", "Zn", "O", "Zn", "O", "Zn", "O", "Zn", "O", "Zn", "O", "Zn", "O", "Zn", "O", "Zn", "O", "Zn", "O", "Zn", "O", "Zn", "O", "Zn", "O", "Zn", "Zn", "O", "O", "O", "O", "Zn", "Zn", "Zn", "Zn", "O", "O", "O", "O", "Zn", "Zn", "H", "H", "Pd", "Pd", "H", "Pd", "Pd", "H", "H", "H", "Pd", "Pd", "Pd", "Pd", "H", "H", "Pd", "Pd", "Pd", "Pd", "H", "H", "H", "H", "Pd", "Pd", "Pd", "Pd", "H", "H", "H", "H", "Pd", "Pd", "Pd", "Pd", "H", "H", "H", "H"], "cartesian_positions_angstrom": [[-0.94, 4.116, -14.886], [-1.012, 6.279, -14.683], [1.404, 4.888, -14.631], [-0.217, 2.319, -14.59], [0.598, 8.846, -14.613], [1.594, 2.715, -14.102], [0.93, 8.99, -12.678], [-0.569, 4.52, -12.628], [1.397, 5.108, -12.639], [1.021, 6.929, -12.656], [0.036, 0.169, -12.568], [-0.325, 1.968, -12.656], [-0.729, 6.333, -12.374], [1.631, 2.738, -12.421], [-1.633, 2.946, -10.923], [1.605, 5.243, -10.413], [-1.66, 5.331, -10.394], [1.608, 3.287, -10.216], [-1.629, 3.293, -10.004], [-0.019, 5.846, -9.399], [-0.022, 0.636, -9.368], [-0.105, 7.809, -9.274], [0.084, 2.598, -9.262], [-0.003, 5.226, -7.508], [-0.011, 10.441, -7.493], [-0.014, 8.468, -7.429], [0.003, 3.252, -7.42], [-1.625, 5.851, -6.562], [1.611, 5.858, -6.56], [1.614, 7.836, -6.523], [-1.625, 7.83, -6.496], [1.618, 5.24, -4.679], [1.62, 3.261, -4.65], [-1.619, 5.232, -4.678], [-1.62, 3.254, -4.662], [0.0, 2.62, -3.74], [0.0, 0.64, -3.74], [0.0, 7.846, -3.74], [0.0, 5.866, -3.74], [0.0, 0.008, -1.87], [0.0, 8.479, -1.87], [0.0, 5.233, -1.87], [0.0, 3.253, -1.87], [1.619, 2.62, -0.935], [-1.619, 5.866, -0.935], [-1.619, 2.62, -0.935], [1.619, 5.866, -0.935], [-1.619, 5.233, 0.935], [-1.619, 3.253, 0.935], [1.619, 5.233, 0.935], [1.619, 3.253, 0.935], [0.0, 7.846, 1.87], [0.0, 5.866, 1.87], [0.0, 2.62, 1.87], [0.0, 0.64, 1.87], [0.0, 5.233, 3.74], [0.0, 3.253, 3.74], [0.0, 0.008, 3.74], [0.0, 8.479, 3.74], [-1.62, 2.629, 4.681], [1.62, 5.875, 4.652], [1.62, 2.621, 4.68], [-1.62, 5.868, 4.663], [1.613, 5.224, 6.5], [-1.626, 5.228, 6.525], [-1.628, 3.25, 6.562], [1.612, 3.244, 6.564], [-0.014, 0.636, 7.434], [0.0, 5.873, 7.423], [-0.011, 2.61, 7.498], [-0.005, 7.847, 7.512], [0.079, 5.22, 9.265], [3.134, 5.207, 9.282], [-0.023, 3.258, 9.375], [-0.021, 8.469, 9.402], [-1.63, 5.921, 10.015], [1.604, 5.908, 10.218], [1.577, 2.733, 10.405], [1.6, 7.864, 10.415], [-1.631, 5.573, 10.934], [-0.763, 8.956, 12.355], [1.588, 5.352, 12.422], [0.001, 2.77, 12.574], [-0.33, 4.583, 12.709], [-2.237, 4.341, 12.659], [-0.585, 7.163, 12.647], [1.381, 7.734, 12.618], [0.904, 1.15, 12.737], [1.495, 5.314, 14.107], [-0.236, 4.933, 14.612], [0.579, 1.04, 14.662], [1.384, 7.517, 14.683], [2.202, 3.693, 14.732], [-0.931, 6.629, 14.945], [0.785, 9.255, 14.93], [0.169, 2.972, 16.721], [1.807, 5.6, 16.775], [-0.622, 6.909, 16.722], [-2.224, 4.308, 16.72], [1.863, 3.502, 16.487], [0.27, 0.9, 16.465], [1.204, 7.354, 16.469], [-0.427, 4.775, 16.858], [-0.215, 4.953, 18.752], [1.403, 7.574, 18.781], [2.212, 3.631, 18.784], [0.595, 1.03, 18.778], [1.56, 5.403, 18.912], [-0.101, 2.771, 18.929], [0.711, 9.326, 18.886], [-0.906, 6.817, 18.842], [-0.651, 6.876, 20.824], [-2.255, 4.306, 20.841], [1.764, 5.577, 20.829], [0.167, 2.993, 20.807], [1.071, 7.272, 21.159], [-0.399, 4.838, 21.113], [0.275, 0.938, 21.085], [1.912, 3.375, 21.165]]}}, {"contact_face": "(311)", "contact_strains_percent": [-3.3, -5.9], "area_angstrom2": 50.8, "formula": "H40O48Pd37Zn48", "electron_barrier_eV": 0.09, "hole_barrier_eV": 2.41, "interface_energy_J_per_m2": 0.63, "rough_electron_barriers_at_the_semiconductors_upper_and_lower_faces_from_the_field_in_its_middle_eV": [-0.27, 0.45], "k_mesh": [4, 4, 1], "largest_force_eV_per_angstrom": 0.078, "relaxation_settled": true, "thickest_mixed_layer_angstrom": 0.0, "contact_atoms": 77, "contact_atoms_over_3.6_angstrom_from_the_semiconductors": 50, "structure_from_the_learned_potential": {"lattice_angstrom": [[3.239, 5.226, 0.0], [-6.478, 5.226, 0.0], [0.113, 2.289, 36.698]], "species": ["H", "H", "H", "H", "Pd", "Pd", "Pd", "Pd", "H", "H", "Pd", "Pd", "Pd", "Pd", "H", "H", "H", "Pd", "H", "Pd", "Pd", "H", "Pd", "H", "H", "Zn", "Zn", "O", "Zn", "O", "O", "O", "Zn", "O", "O", "Zn", "Zn", "Zn", "O", "Zn", "Zn", "O", "O", "O", "O", "O", "Zn", "Zn", "Zn", "Zn", "O", "Zn", "O", "Zn", "O", "Zn", "O", "Zn", "O", "Zn", "O", "Zn", "O", "Zn", "O", "Zn", "O", "Zn", "O", "Zn", "O", "Zn", "O", "Zn", "O", "Zn", "O", "Zn", "O", "Zn", "O", "Zn", "O", "Zn", "O", "Zn", "O", "Zn", "O", "Zn", "O", "Zn", "O", "Zn", "O", "Zn", "O", "Zn", "Zn", "Zn", "O", "O", "O", "O", "O", "O", "Zn", "Zn", "Zn", "Zn", "Zn", "Zn", "O", "O", "O", "O", "O", "O", "Zn", "Zn", "Zn", "H", "H", "Pd", "H", "H", "Pd", "H", "Pd", "H", "H", "Pd", "Pd", "H", "H", "H", "H", "Pd", "Pd", "Pd", "Pd", "H", "H", "H", "H", "Pd", "Pd", "Pd", "Pd", "H", "H", "H", "H", "Pd", "Pd", "Pd", "Pd", "H", "H", "H", "H", "Pd", "Pd", "Pd", "Pd", "H", "H", "H", "H", "Pd", "Pd", "Pd", "Pd"], "cartesian_positions_angstrom": [[-2.708, 3.885, -15.186], [-4.224, 9.074, -15.145], [-3.192, 6.232, -15.46], [1.962, 6.586, -15.582], [-4.607, 7.363, -15.414], [-4.328, 4.548, -14.84], [0.324, 7.38, -15.413], [0.512, 4.615, -14.824], [-0.822, 5.764, -14.187], [-0.177, 3.453, -13.596], [-3.478, 9.426, -13.458], [-2.125, 7.008, -14.098], [-0.574, 1.681, -13.917], [-1.863, 4.355, -13.219], [-3.319, 7.701, -12.888], [-3.198, 5.061, -12.313], [-2.656, 2.782, -12.62], [-4.461, 6.298, -12.648], [1.531, 5.133, -12.337], [0.202, 6.265, -12.511], [-4.283, 3.508, -12.259], [-2.275, 10.074, -12.298], [0.702, 3.488, -12.127], [0.334, 1.793, -12.356], [-1.676, 2.891, -10.971], [-1.554, 5.306, -10.523], [1.577, 5.259, -10.258], [-1.61, 8.506, -10.102], [-4.836, 5.227, -10.205], [1.595, 3.308, -10.124], [-1.629, 3.272, -10.075], [-3.153, 5.848, -9.431], [-3.249, 7.822, -9.388], [-0.02, 0.636, -9.383], [-0.044, 5.851, -9.331], [0.06, 2.59, -9.227], [-0.078, 7.804, -9.214], [-3.208, 5.246, -7.517], [-3.248, 8.442, -7.479], [-3.248, 10.412, -7.48], [-0.016, 5.21, -7.448], [-3.227, 3.268, -7.4], [-0.01, 3.238, -7.4], [-4.854, 5.841, -6.586], [1.622, 5.843, -6.553], [-1.623, 5.875, -6.54], [-1.634, 7.858, -6.519], [-4.845, 7.823, -6.519], [-1.627, 2.595, -6.49], [-1.622, 5.238, -4.667], [-1.619, 3.259, -4.649], [-4.856, 5.241, -4.684], [-1.622, 8.486, -4.66], [1.62, 5.227, -4.664], [1.621, 3.247, -4.666], [-3.239, 2.62, -3.74], [0.0, 5.866, -3.74], [-3.239, 7.846, -3.74], [-3.239, 5.866, -3.74], [0.0, 2.62, -3.74], [0.0, 0.64, -3.74], [0.0, 5.233, -1.87], [0.0, 3.253, -1.87], [-3.239, 5.233, -1.87], [-3.239, 3.253, -1.87], [0.0, 0.008, -1.87], [-3.239, 8.479, -1.87], [-1.619, 2.62, -0.935], [1.619, 5.866, -0.935], [-1.619, 7.846, -0.935], [-1.619, 5.866, -0.935], [1.619, 2.62, -0.935], [-4.858, 5.866, -0.935], [1.619, 5.233, 0.935], [1.619, 3.253, 0.935], [-1.619, 5.233, 0.935], [-1.619, 3.253, 0.935], [-4.858, 5.233, 0.935], [-1.619, 8.479, 0.935], [0.0, 2.62, 1.87], [0.0, 0.64, 1.87], [-3.239, 2.62, 1.87], [0.0, 5.866, 1.87], [-3.239, 7.846, 1.87], [-3.239, 5.866, 1.87], [0.0, 0.008, 3.74], [-3.239, 8.479, 3.74], [0.0, 5.233, 3.74], [0.0, 3.253, 3.74], [-3.239, 5.233, 3.74], [-3.239, 3.253, 3.74], [1.616, 2.622, 4.665], [-4.857, 5.868, 4.666], [-1.617, 2.627, 4.675], [1.618, 5.872, 4.664], [-1.618, 7.846, 4.659], [-1.619, 5.866, 4.668], [-1.617, 5.21, 6.505], [1.621, 5.218, 6.502], [-4.859, 5.219, 6.51], [-1.613, 8.464, 6.544], [1.607, 3.239, 6.556], [-1.607, 3.232, 6.577], [0.001, 5.853, 7.449], [-0.009, 0.637, 7.43], [-3.228, 5.836, 7.441], [-0.004, 7.839, 7.482], [-3.241, 7.816, 7.448], [0.012, 2.605, 7.517], [0.003, 5.144, 9.235], [-3.177, 10.414, 9.254], [-3.291, 5.201, 9.285], [-3.24, 3.224, 9.381], [-3.248, 8.461, 9.309], [0.022, 3.21, 9.459], [1.615, 5.856, 10.142], [-1.594, 5.908, 10.144], [-4.865, 5.917, 10.123], [-1.651, 7.986, 10.402], [-1.633, 2.675, 10.384], [-4.787, 7.825, 10.405], [1.654, 5.531, 11.067], [-1.633, 5.591, 11.068], [-4.991, 4.816, 12.037], [-2.329, 3.208, 12.011], [-1.73, 8.703, 13.009], [-2.446, 4.685, 13.212], [0.109, 0.848, 12.897], [2.151, 4.673, 13.264], [-1.695, 6.32, 12.812], [-0.677, 3.921, 13.168], [-1.194, 2.252, 12.879], [-3.029, 7.479, 12.624], [0.98, 5.966, 13.056], [-4.378, 8.535, 12.064], [-3.914, 5.89, 13.224], [-0.06, 8.544, 14.544], [-0.423, 6.812, 14.001], [-0.08, 4.105, 14.782], [-5.269, 6.865, 14.112], [-1.762, 9.28, 14.75], [-1.168, 5.561, 15.28], [-2.475, 8.068, 15.888], [-2.785, 10.852, 15.258], [-0.805, 2.816, 15.849], [2.034, 6.336, 15.51], [-2.578, 3.558, 16.143], [-2.803, 6.363, 15.469], [-4.232, 8.763, 16.112], [-0.051, 7.641, 17.36], [-3.555, 5.127, 16.645], [-4.861, 7.642, 17.346], [1.231, 4.998, 16.646], [-0.188, 3.09, 17.591], [-0.365, 5.909, 16.948], [-1.817, 8.326, 17.586], [-5.21, 5.9, 16.935], [-1.157, 4.62, 18.131], [-2.494, 7.157, 18.792], [-2.749, 9.872, 18.151], [2.36, 7.141, 18.787], [2.066, 5.417, 18.349], [0.612, 7.868, 19.038], [-2.796, 5.425, 18.36], [-4.245, 7.859, 19.048], [-0.038, 6.653, 20.2], [-0.34, 9.456, 19.619], [-4.91, 6.639, 20.225], [1.303, 4.214, 19.588], [-0.187, 2.185, 20.472], [-0.379, 4.94, 19.81], [-1.803, 7.392, 20.471], [-2.008, 10.163, 19.817]]}, "structure_relaxed_in_r2scan": {"lattice_angstrom": [[3.239, 5.226, 0.0], [-6.478, 5.226, 0.0], [0.147, 2.35, 36.713]], "species": ["H", "H", "H", "H", "Pd", "Pd", "Pd", "Pd", "H", "H", "Pd", "Pd", "Pd", "Pd", "H", "H", "H", "Pd", "H", "Pd", "Pd", "H", "Pd", "H", "H", "Zn", "Zn", "O", "Zn", "O", "O", "O", "Zn", "O", "O", "Zn", "Zn", "Zn", "O", "Zn", "Zn", "O", "O", "O", "O", "O", "Zn", "Zn", "Zn", "Zn", "O", "Zn", "O", "Zn", "O", "Zn", "O", "Zn", "O", "Zn", "O", "Zn", "O", "Zn", "O", "Zn", "O", "Zn", "O", "Zn", "O", "Zn", "O", "Zn", "O", "Zn", "O", "Zn", "O", "Zn", "O", "Zn", "O", "Zn", "O", "Zn", "O", "Zn", "O", "Zn", "O", "Zn", "O", "Zn", "O", "Zn", "O", "Zn", "Zn", "Zn", "O", "O", "O", "O", "O", "O", "Zn", "Zn", "Zn", "Zn", "Zn", "Zn", "O", "O", "O", "O", "O", "O", "Zn", "Zn", "Zn", "H", "H", "Pd", "H", "H", "Pd", "H", "Pd", "H", "H", "Pd", "Pd", "H", "H", "H", "H", "Pd", "Pd", "Pd", "Pd", "H", "H", "H", "H", "Pd", "Pd", "Pd", "Pd", "H", "H", "H", "H", "Pd", "Pd", "Pd", "Pd", "H", "H", "H", "H", "Pd", "Pd", "Pd", "Pd", "H", "H", "H", "H", "Pd", "Pd", "Pd", "Pd"], "cartesian_positions_angstrom": [[-2.756, 3.813, -15.043], [-4.353, 9.082, -15.115], [-3.242, 6.093, -15.418], [2.068, 6.64, -15.618], [-4.538, 7.324, -15.457], [-4.388, 4.494, -14.84], [0.372, 7.308, -15.419], [0.445, 4.538, -14.813], [-0.881, 5.711, -14.295], [-0.264, 3.442, -13.507], [-3.528, 9.375, -13.472], [-2.102, 6.952, -14.132], [-0.479, 1.67, -13.973], [-1.902, 4.334, -13.175], [-3.097, 7.743, -12.83], [-3.262, 5.048, -12.328], [-2.728, 2.821, -12.471], [-4.447, 6.322, -12.689], [1.521, 5.187, -12.253], [0.25, 6.296, -12.58], [-4.38, 3.503, -12.284], [-2.302, 10.132, -12.404], [0.688, 3.513, -12.096], [0.39, 1.806, -12.366], [-1.665, 2.913, -10.955], [-1.529, 5.335, -10.551], [1.575, 5.311, -10.287], [-1.596, 8.57, -10.058], [-4.826, 5.275, -10.239], [1.606, 3.363, -10.078], [-1.622, 3.302, -10.063], [-3.135, 5.877, -9.449], [-3.234, 7.854, -9.383], [-0.014, 0.672, -9.398], [-0.045, 5.879, -9.325], [0.069, 2.62, -9.214], [-0.069, 7.831, -9.204], [-3.199, 5.266, -7.54], [-3.244, 8.463, -7.459], [-3.244, 10.427, -7.506], [-0.015, 5.224, -7.456], [-3.218, 3.292, -7.382], [-0.01, 3.257, -7.379], [-4.849, 5.851, -6.593], [1.627, 5.853, -6.554], [-1.62, 5.891, -6.538], [-1.627, 7.874, -6.519], [-4.84, 7.833, -6.517], [-1.624, 2.602, -6.482], [-1.623, 5.241, -4.677], [-1.619, 3.264, -4.636], [-4.855, 5.245, -4.698], [-1.622, 8.493, -4.65], [1.621, 5.228, -4.674], [1.621, 3.251, -4.657], [-3.239, 2.62, -3.74], [0.0, 5.866, -3.74], [-3.239, 7.846, -3.74], [-3.239, 5.866, -3.74], [0.0, 2.62, -3.74], [0.0, 0.64, -3.74], [0.0, 5.233, -1.87], [0.0, 3.253, -1.87], [-3.239, 5.233, -1.87], [-3.239, 3.253, -1.87], [0.0, 0.008, -1.87], [-3.239, 8.479, -1.87], [-1.619, 2.62, -0.935], [1.619, 5.866, -0.935], [-1.619, 7.846, -0.935], [-1.619, 5.866, -0.935], [1.619, 2.62, -0.935], [-4.858, 5.866, -0.935], [1.619, 5.233, 0.935], [1.619, 3.253, 0.935], [-1.619, 5.233, 0.935], [-1.619, 3.253, 0.935], [-4.858, 5.233, 0.935], [-1.619, 8.479, 0.935], [0.0, 2.62, 1.87], [0.0, 0.64, 1.87], [-3.239, 2.62, 1.87], [0.0, 5.866, 1.87], [-3.239, 7.846, 1.87], [-3.239, 5.866, 1.87], [0.0, 0.008, 3.74], [-3.239, 8.479, 3.74], [0.0, 5.233, 3.74], [0.0, 3.253, 3.74], [-3.239, 5.233, 3.74], [-3.239, 3.253, 3.74], [1.616, 2.619, 4.666], [-4.858, 5.867, 4.662], [-1.617, 2.625, 4.678], [1.617, 5.872, 4.66], [-1.618, 7.844, 4.662], [-1.618, 5.864, 4.664], [-1.614, 5.203, 6.504], [1.619, 5.212, 6.5], [-4.858, 5.214, 6.509], [-1.613, 8.46, 6.544], [1.606, 3.236, 6.551], [-1.604, 3.227, 6.577], [0.001, 5.847, 7.447], [-0.01, 0.631, 7.419], [-3.226, 5.834, 7.429], [-0.003, 7.83, 7.487], [-3.241, 7.811, 7.454], [0.016, 2.596, 7.526], [0.002, 5.134, 9.242], [-3.181, 10.412, 9.253], [-3.296, 5.198, 9.28], [-3.24, 3.221, 9.376], [-3.25, 8.459, 9.304], [0.026, 3.202, 9.452], [1.613, 5.863, 10.128], [-1.599, 5.909, 10.133], [-4.868, 5.917, 10.109], [-1.653, 7.982, 10.403], [-1.633, 2.677, 10.392], [-4.778, 7.82, 10.434], [1.657, 5.55, 11.058], [-1.656, 5.598, 11.058], [-5.003, 4.788, 12.019], [-2.288, 3.25, 12.036], [-1.824, 8.727, 13.039], [-2.458, 4.649, 13.258], [0.056, 0.79, 12.872], [2.128, 4.641, 13.254], [-1.688, 6.239, 12.804], [-0.677, 3.874, 13.219], [-1.178, 2.235, 12.87], [-3.012, 7.428, 12.601], [0.972, 5.939, 13.03], [-4.386, 8.453, 12.12], [-3.882, 5.872, 13.088], [-0.14, 8.567, 14.558], [-0.403, 6.8, 13.957], [-0.105, 4.092, 14.821], [-5.247, 6.836, 14.059], [-1.83, 9.268, 14.765], [-1.057, 5.737, 15.286], [-2.57, 8.11, 15.916], [-2.718, 10.96, 15.3], [-0.932, 2.876, 15.854], [2.066, 6.334, 15.476], [-2.648, 3.545, 16.152], [-2.762, 6.382, 15.445], [-4.303, 8.731, 16.13], [-0.154, 7.673, 17.417], [-3.453, 5.232, 16.652], [-4.988, 7.67, 17.394], [1.324, 5.091, 16.618], [-0.272, 3.057, 17.584], [-0.302, 5.913, 16.946], [-1.886, 8.314, 17.593], [-5.129, 5.906, 16.928], [-1.076, 4.682, 18.131], [-2.58, 7.184, 18.821], [-2.612, 9.99, 18.204], [2.248, 7.136, 18.803], [2.158, 5.404, 18.32], [0.549, 7.845, 19.058], [-2.727, 5.415, 18.361], [-4.312, 7.841, 19.055], [-0.138, 6.669, 20.278], [-0.24, 9.531, 19.648], [-4.997, 6.658, 20.285], [1.404, 4.309, 19.6], [-0.238, 2.168, 20.467], [-0.296, 4.934, 19.775], [-1.857, 7.355, 20.484], [-1.924, 10.138, 19.843]]}}], "notes_on_the_results": {"notes": ["at electron barriers under 0.37 eV the Fermi level is inside r²SCAN's own conduction band, whose electrons may hold the barrier up", "in cell 3 the thin contact has sheared, changed its structure or lost its order, as most atoms in its middle have left its crystal's sites, and the interface energy includes what that gained"]}, "run_times": ["structure search with the learned potential PET-MAD, 3 runs (119 to 224 atoms): 490 to 1,515 s each on 16 vCPUs (AMD EPYC).", "r²SCAN relaxation in our DFT code, 3 runs (119 to 224 atoms): 98 to 236 s each on 16 vCPUs (AMD EPYC, Intel Xeon).", "r²SCAN single point in our DFT code (224 atoms): 1,269 s on 16 vCPUs (AMD EPYC).", "r²SCAN single point in our DFT code, 2 runs (119 to 173 atoms): 205 to 237 s each on 16 vCPUs (AMD EPYC, Intel Xeon)."]}